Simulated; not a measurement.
{"material": "amorphous In₄₉Ga₂₂Zn₂₂Sn₇ oxide", "family": "amorphous oxide semiconductors", "design": {"base": "In", "second": "Sn", "second_percent": 7, "third": "Zn", "third_percent": 22, "fourth": "Ga", "fourth_percent": 22}, "nominal_atomic_percent": {"Ga": 9.07, "In": 20.21, "O": 58.76, "Sn": 2.89, "Zn": 9.07}, "method": "One cell of this glass, which learned potentials quenched from the melt and DFT then relaxed. One cell's values scatter about the glass's. Springs kept the hot anions from pairing. So fast a quench leaves more disorder than a real glass has, and the composition may really crystallise or unmix. VASP then calculated the cells in r²SCAN+rVV10 at one k-point, without spin. A cell counts as relaxed if no force is over 0.15 eV/Å. A learned potential proposes how the ions follow a strain or a field, and directions in which it slides are pinned. That can leave one cell's modulus a fifth too high. The moduli are Voigt's averages, an upper bound. Neighbours are counted within 1.32 times the cation's usual distance to its three nearest anions, and their means are over the cations. The mean bond length averages each kind of bond's median. The formation energy is from the elements' crystals and molecules, whose runs had their own cutoff and k-meshes, with no correction. The electrons' responses are plain r²SCAN's. The spectrum is of independent electrons on a finer mesh, with the empty bands raised by HSE06's shift. Tauc's line is fitted where α is 30,000 to 200,000 per cm, and no gap is given where it ends well below the cells' lowest transitions. The index is at 633 nm, from ε∞ in a finite field, with that spectrum's dispersion.", "check_against_measurements": {"summary": "Against measurements on dense films and bulk glasses of oxides and oxynitrides, this method's mean error, and its root-mean-square error in a change, were: density 1% low and 5% (45 cases); Young's modulus 18% low and 21% (29 cases); index 1% high and 3% (34 cases); dielectric constant κ 3% low and 37% (76 cases); Tauc gap 13% low and 23% (31 cases, and 1 with no value). Over amorphous materials of all sorts, they were 1% high and 2% for 50 bond lengths, and 1% high and 13% for 53 coordination numbers. No formation energy or thermal conductivity was compared.", "properties": {"density": {"bar": "met", "least_change_taken_as_resolved": "12%"}, "Young's modulus": {"bar": "missed, with an error in a change of 21% (23% among films), against a bar of 11% and 64% for predicting no change", "least_change_taken_as_resolved": "26%"}, "refractive index": {"bar": "missed, with an error in a change of 4.1% among films, against a bar of 3.5% and 19% for predicting no change", "least_change_taken_as_resolved": "7%"}, "dielectric constant κ": {"bar": "missed, with an error in a change of 37% (45% among films), against a bar of 15% and 90% for predicting no change", "least_change_taken_as_resolved": "57%"}, "mean bond length": {"bar": "missed, with an error in a change of 2.7% among films, against a bar of 2% and 22% for predicting no change", "least_change_taken_as_resolved": "4%"}, "mean coordination number": {"bar": "missed, with an error in a change of 13% (15% among films), against a bar of 10% and 69% for predicting no change", "least_change_taken_as_resolved": "17%"}}}, "atoms_in_the_cell": {"Ga": 10, "In": 20, "O": 58, "Sn": 2, "Zn": 9}, "density_g_per_cm3": 6.259, "youngs_modulus_gpa": 111.697, "mean_coordination": 5.073, "mean_bond_length_angstrom": 2.064, "formation_energy_ev_per_atom": -1.793, "bulk_modulus_gpa": 103.919, "shear_modulus_gpa": 42.282, "failures": [], "structure_from_the_learned_potential": {"cubic_cell_side_angstrom": 10.836, "positions_angstrom": {"Ga": [[1.26, 4.933, 7.736], [4.495, 9.329, 10.344], [0.012, 8.901, 7.822], [8.083, 4.735, 5.98], [4.961, 1.527, 9.197], [10.749, 6.685, 5.852], [8.672, 3.774, 1.059], [1.304, 6.944, 2.883], [1.886, 9.708, 5.644], [6.423, 4.14, 3.341]], "In": [[8.956, 8.855, 10.396], [5.065, 10.22, 6.927], [2.697, 1.66, 0.47], [6.52, 6.637, 10.73], [7.839, 8.171, 7.357], [4.526, 10.816, 3.635], [6.379, 2.311, 6.408], [3.2, 5.423, 4.624], [7.132, 9.27, 2.09], [3.775, 4.826, 10.254], [1.43, 1.134, 3.665], [2.994, 2.322, 6.396], [8.863, 6.491, 2.947], [6.071, 7.424, 4.756], [0.295, 4.035, 4.415], [9.964, 0.563, 1.206], [3.205, 7.616, 7.53], [9.56, 5.88, 9.389], [10.092, 1.135, 6.452], [9.615, 9.372, 4.425]], "O": [[10.353, 5.61, 7.51], [2.871, 0.515, 5.057], [8.124, 10.753, 0.119], [5.955, 8.665, 0.399], [7.098, 6.236, 6.395], [0.763, 10.589, 7.006], [7.653, 3.682, 7.451], [9.468, 1.757, 8.292], [10.721, 9.544, 0.594], [0.286, 4.502, 9.941], [1.488, 5.077, 3.103], [9.533, 5.307, 4.993], [2.633, 5.828, 8.617], [3.121, 8.698, 0.624], [6.302, 0.403, 2.506], [9.648, 8.166, 6.324], [7.952, 8.237, 3.832], [6.568, 2.172, 10.072], [0.771, 9.982, 4.196], [8.077, 4.913, 10.54], [1.239, 7.968, 6.58], [4.396, 6.44, 6.012], [8.88, 10.593, 2.796], [5.724, 0.735, 5.196], [4.302, 0.318, 10.487], [4.734, 6.079, 0.833], [6.878, 5.906, 3.366], [5.241, 8.79, 3.234], [6.325, 0.79, 7.974], [10.662, 7.357, 3.887], [7.315, 3.405, 4.827], [8.607, 0.092, 5.552], [3.767, 2.813, 9.746], [1.231, 3.05, 7.658], [2.532, 3.807, 0.949], [10.609, 2.089, 4.707], [4.67, 8.747, 8.608], [3.676, 0.865, 7.772], [0.983, 6.799, 1.071], [1.822, 9.078, 8.905], [9.529, 2.405, 0.157], [6.435, 8.915, 6.167], [7.91, 7.281, 9.222], [3.547, 9.094, 6.055], [1.408, 5.376, 5.849], [2.331, 3.15, 4.587], [9.123, 9.692, 8.424], [1.19, 1.107, 9.925], [4.692, 3.477, 6.786], [7.187, 3.166, 1.952], [4.634, 4.267, 3.586], [0.826, 1.578, 1.786], [3.421, 1.342, 2.449], [8.248, 7.552, 1.133], [9.823, 4.747, 2.1], [5.6, 5.296, 9.164], [10.637, 7.671, 9.447], [2.975, 7.252, 3.485]], "Sn": [[0.023, 2.603, 9.4], [1.3, 8.365, 10.715]], "Zn": [[3.266, 3.335, 2.708], [2.084, 0.121, 8.534], [7.532, 0.702, 4.078], [5.411, 5.298, 7.229], [6.96, 3.866, 9.26], [6.654, 1.449, 0.979], [0.817, 4.742, 1.137], [7.993, 0.716, 9.129], [4.182, 7.581, 1.967]]}}, "structure_relaxed_by_dft": {"cubic_cell_side_angstrom": 10.799, "positions_angstrom": {"Ga": [[1.224, 4.898, 7.703], [4.493, 9.3, 10.303], [10.795, 8.883, 7.78], [8.112, 4.724, 6.005], [4.928, 1.538, 9.146], [10.707, 6.67, 5.81], [8.656, 3.74, 1.089], [1.307, 6.975, 2.862], [1.876, 9.656, 5.602], [6.424, 4.097, 3.378]], "In": [[8.915, 8.811, 10.368], [5.052, 10.183, 6.891], [2.689, 1.661, 0.46], [6.494, 6.603, 10.721], [7.783, 8.144, 7.347], [4.505, 10.766, 3.631], [6.43, 2.269, 6.417], [3.179, 5.433, 4.604], [7.112, 9.252, 2.095], [3.743, 4.817, 10.214], [1.425, 1.137, 3.641], [3.017, 2.322, 6.35], [8.841, 6.472, 2.949], [6.047, 7.386, 4.736], [0.27, 4.034, 4.319], [9.932, 0.556, 1.2], [3.193, 7.581, 7.5], [9.507, 5.842, 9.348], [10.071, 1.18, 6.414], [9.551, 9.371, 4.436]], "O": [[10.254, 5.55, 7.454], [2.857, 0.508, 5.038], [8.085, 10.71, 0.138], [5.959, 8.638, 0.394], [7.083, 6.212, 6.376], [0.745, 10.557, 6.967], [7.667, 3.672, 7.47], [9.43, 1.748, 8.26], [10.69, 9.504, 0.589], [0.305, 4.488, 9.879], [1.522, 5.11, 3.092], [9.498, 5.315, 4.936], [2.591, 5.819, 8.599], [3.109, 8.67, 0.614], [6.261, 0.404, 2.504], [9.594, 8.148, 6.312], [7.921, 8.21, 3.827], [6.514, 2.179, 10.047], [0.749, 9.957, 4.159], [8.053, 4.901, 10.548], [1.232, 7.937, 6.538], [4.384, 6.406, 6.004], [8.851, 10.578, 2.797], [5.686, 0.757, 5.185], [4.281, 0.326, 10.451], [4.697, 6.056, 0.844], [6.856, 5.874, 3.342], [5.227, 8.756, 3.222], [6.317, 0.761, 7.965], [10.623, 7.366, 3.872], [7.357, 3.365, 4.842], [8.55, 0.148, 5.555], [3.706, 2.818, 9.668], [1.206, 3.005, 7.603], [2.544, 3.797, 0.958], [10.542, 2.096, 4.644], [4.686, 8.7, 8.569], [3.67, 0.857, 7.729], [0.972, 6.775, 1.05], [1.833, 9.043, 8.856], [9.498, 2.388, 0.147], [6.418, 8.891, 6.119], [7.867, 7.245, 9.2], [3.544, 9.047, 6.024], [1.393, 5.348, 5.825], [2.3, 3.126, 4.554], [9.071, 9.672, 8.413], [1.177, 1.074, 9.898], [4.729, 3.432, 6.786], [7.173, 3.116, 1.979], [4.632, 4.227, 3.642], [0.817, 1.601, 1.766], [3.409, 1.314, 2.428], [8.234, 7.511, 1.141], [9.831, 4.695, 2.137], [5.57, 5.293, 9.15], [10.599, 7.632, 9.387], [2.963, 7.301, 3.511]], "Sn": [[0.027, 2.579, 9.362], [1.297, 8.328, 10.653]], "Zn": [[3.279, 3.311, 2.712], [2.079, 0.126, 8.486], [7.508, 0.759, 4.043], [5.417, 5.262, 7.208], [6.929, 3.862, 9.26], [6.615, 1.418, 0.964], [0.837, 4.731, 1.128], [7.976, 0.683, 9.091], [4.165, 7.561, 1.971]]}}, "run_times": ["melt and quench on the learned potential PET-MAD-S 1.6 (with VASP's single points, to correct its pressure), 6 runs (97 to 102 atoms): 2,114 to 4,703 s each on 16 vCPUs (AMD EPYC, Intel Xeon).", "r²SCAN+rVV10 relaxation in VASP, 6 runs (97 to 102 atoms): 1,066 to 6,969 s each on 16 vCPUs (AMD EPYC, Intel Xeon).", "r²SCAN response to a field in VASP, 4 runs (97 to 102 atoms): 1,763 to 1,922 s each on 16 vCPUs (AMD EPYC, Intel Xeon).", "r²SCAN+rVV10 force constants in VASP, 4 runs (97 to 102 atoms): 707 to 2,211 s each on 16 vCPUs (AMD EPYC, Intel Xeon).", "r²SCAN+rVV10 elastic constants in VASP, 6 runs (97 to 102 atoms): 2,142 to 3,640 s each on 16 vCPUs (AMD EPYC, Intel Xeon).", "HSE06 levels in VASP, 4 runs (97 to 102 atoms): 192 to 408 s each on 16 vCPUs (AMD EPYC, Intel Xeon).", "r²SCAN optical spectrum in VASP, 4 runs (97 to 102 atoms): 1,123 to 2,475 s each on 16 vCPUs (AMD EPYC, Intel Xeon)."]}